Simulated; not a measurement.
{"formula": "Ti5WIr4", "space_group": "P4/mmm", "property": "orbital make-up of the electronic states", "method": {"name": "r²SCAN, with Löwdin's projections of the states", "program": "our DFT code", "known_error": "In our tests on 61 crystals, our DFT code and VASP agreed within 0.05 eV on a centre and 1 point on a share nine times in ten, but another choice of orbitals often changes a share by 10 to 60% of itself, and typically moves a centre by 0.1 eV, or by 0.3 for an early metal's d and 0.7 for a metal's p."}, "notes": ["Our DFT code projects the states on free atoms' orbitals, made orthogonal by Löwdin's method, and our own script averages over energy, so counts and shares are approximate.", "A shell's centre is the mean energy of the middle 80% of its filled states, over all its element's atoms, and its marks are the means around their 10% and 90% points. Its count includes its share of the bonds, so a formally empty shell has one too.", "Energies are from the Fermi level, and states are counted down to −12 eV, or −17 for Ti 3d and W 5d. A shell may have gaps between its marks, so its centre is a mean and needn't be a level. Weight in a distant band can pull a mark far out, and the centre too.", "Densities of states are of both spins, and are converged to about 5%, except beside narrow peaks and in dips. Those at the Fermi level are averaged over about 0.1 eV, so beside a steep edge they take in its tail.", "The rest of the states lies in shells that aren't named, such as most elements' outer s, or in no orbital, as between the atoms. Most metals' empty p shells aren't projected on, so their neighbours' counts and shares take in part of that weight.", "These states are calculated without spin–orbit coupling, which would split Ir 5d and W 5d."], "values": {"filled_shells": {"Ti 3d": {"electrons_per_atom": 2.8, "centre_eV": -2.87, "lower_mark_eV": -5.4, "upper_mark_eV": -0.5}, "W 5d": {"electrons_per_atom": 5.2, "centre_eV": -2.02, "lower_mark_eV": -4.0, "upper_mark_eV": -0.6}, "Ir 5d": {"electrons_per_atom": 8.0, "centre_eV": -3.89, "lower_mark_eV": -5.5, "upper_mark_eV": -1.9}}, "states_at_the_fermi_level_per_eV_per_atom": 0.84, "mean_states_per_eV_per_atom_in_ranges_from_the_fermi_level": {"−1.5 to 0 eV": 0.58, "−0.3 to 0 eV": 0.74, "0 to 0.3 eV": 1.05, "0 to 1.5 eV": 1.41}, "shares_at_the_fermi_level_percent": {"Ti 3d": 47, "Ir 5d": 34, "W 5d": 7, "the rest": 11}, "states_at_the_fermi_level_per_eV_per_atom_of_its_element": {"Ti 3d": 0.79, "W 5d": 0.6, "Ir 5d": 0.71}}, "structure": {"cell": {"a": 3.149, "c": 15.199}, "sites": [["Ti", "1a", 0, 0, 0], ["Ti", "2g", 0, 0, 0.1985], ["Ti", "2g", 0, 0, 0.4001], ["W", "1d", 0.5, 0.5, 0.5], ["Ir", "2h", 0.5, 0.5, 0.0976], ["Ir", "2h", 0.5, 0.5, 0.2935]], "relaxed_in": "r²SCAN", "starting_structure": "a calculated one from the Alexandria database"}, "ground_state": {"method": "r²SCAN", "program": "our DFT code", "energy_above_hull_meV_per_atom": 78, "magnetic_order": "none"}, "notes_on_the_results": {"notes": ["Within 1.5 eV of the Fermi level the density of states, per eV and atom and averaged over about 0.1 eV, is highest (1.71) at +1.20 eV. Within 1.5 eV of the Fermi level it is lowest (0.49) at −0.55 eV."]}, "run_times": {"this_property": ["Our DFT code, r²SCAN single point with density of states (10 atoms, 363 k-points, 2,205-point k-mesh for the density of states): 11 s on 16 vCPUs (AMD EPYC)."]}}